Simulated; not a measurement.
{"formula": "V12Sn3P", "space_group": "Pmmm", "property": "orbital make-up of the electronic states", "method": {"name": "r²SCAN, with Löwdin's projections of the states", "program": "our DFT code", "known_error": "In our tests on 61 crystals, our DFT code and VASP agreed within 0.05 eV on a centre and 1 point on a share nine times in ten, but another choice of orbitals often changes a share by 10 to 60% of itself, and typically moves a centre by 0.1 eV, or by 0.3 for an early metal's d and 0.7 for a metal's p."}, "notes": ["Our DFT code projects the states on free atoms' orbitals, made orthogonal by Löwdin's method, and our own script averages over energy, so counts and shares are approximate.", "A shell's centre is the mean energy of the middle 80% of its filled states, over all its element's atoms, and its marks are the means around their 10% and 90% points. Its count includes its share of the bonds, so a formally empty shell has one too.", "Energies are from the Fermi level, and states are counted down to −17 eV. A shell may have gaps between its marks, so its centre is a mean and needn't be a level. Weight in a distant band can pull a mark far out, and the centre too.", "Densities of states are of both spins, and are converged to about 5%, except beside narrow peaks and in dips. Those at the Fermi level are averaged over about 0.1 eV, so beside a steep edge they take in its tail.", "The rest of the states lies in shells that aren't named, such as most elements' outer s, or in no orbital, as between the atoms. Most metals' empty p shells aren't projected on, so their neighbours' counts and shares take in part of that weight.", "These states are calculated without spin–orbit coupling, which would split Sn 5p.", "The remaining notes are on the crystal's structure and ground state.", "r²SCAN can give a metal moments that are too large, or that the real one lacks, and can choose the wrong order."], "caution": "The crystal's structure or ground state is in some doubt; see the notes after the results.", "structure": {"cell": {"a": 4.865, "b": 4.875, "c": 9.814}, "sites": [["V", "2m", 0, 0.2465, 0], ["V", "2n", 0, 0.2664, 0.5], ["V", "2s", 0.5, 0, 0.1259], ["V", "2s", 0.5, 0, 0.3844], ["V", "4x", 0.2621, 0.5, 0.2688], ["Sn", "1f", 0.5, 0.5, 0], ["Sn", "2q", 0, 0, 0.2535], ["P", "1h", 0.5, 0.5, 0.5]], "relaxed_in": "r²SCAN", "starting_structure": "a calculated one, made by putting other elements into a structure from the Materials Project or the Crystallography Open Database and relaxing it with the learned potential PET-OMat"}, "values": {"filled_shells": {"V 3d": {"electrons_per_atom": 4.0, "centre_eV": -1.5, "lower_mark_eV": -3.8, "upper_mark_eV": -0.3}, "Sn 5s": {"electrons_per_atom": 1.3, "centre_eV": -8.67, "lower_mark_eV": -9.5, "upper_mark_eV": -6.0}, "Sn 5p": {"electrons_per_atom": 3.3, "centre_eV": -3.46, "lower_mark_eV": -5.3, "upper_mark_eV": -1.4}, "P 3p": {"electrons_per_atom": 3.8, "centre_eV": -4.8, "lower_mark_eV": -5.7, "upper_mark_eV": -2.7}}, "states_at_the_fermi_level_per_eV_per_atom": 0.77, "mean_states_per_eV_per_atom_in_ranges_from_the_fermi_level": {"−1.5 to 0 eV": 1.17, "−0.3 to 0 eV": 1.03, "0 to 0.3 eV": 0.68, "0 to 1.5 eV": 0.75}, "shares_at_the_fermi_level_percent": {"V 3d": 89, "Sn 5p": 3, "P 3p": 1, "the rest": 8}, "states_at_the_fermi_level_per_eV_per_atom_of_its_element": {"V 3d": 0.92, "Sn 5s": 0.01, "Sn 5p": 0.11, "P 3p": 0.065}}, "ground_state": {"method": "r²SCAN", "program": "our DFT code", "energy_above_hull_meV_per_atom": 61, "magnetic_order": "antiferromagnetic"}, "notes_on_the_results": {"notes": ["Within 1.5 eV of the Fermi level the density of states, per eV and atom and averaged over about 0.1 eV, is highest (1.40) at −0.55 eV. It stays above half of that from −2.23 to +0.18 eV, which reaches beyond those 1.5 eV. Within 1.5 eV of the Fermi level it is lowest (0.46) at +0.30 eV.", "The remaining notes are on the crystal's structure and ground state.", "In its magnetic order, a distortion strains the crystal by up to 0.7% and shifts atoms by up to 0.07 Å, which is averaged out in the structure that is given."]}, "run_times": {"this_property": ["Our DFT code, r²SCAN single point with density of states (16 atoms, 196 k-points, 1,372-point k-mesh for the density of states, spin-polarised): 11 min on 16 vCPUs (Intel Xeon)."]}}